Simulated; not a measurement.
{"formula": "C2H10Ga2Ge4N2O12", "space_group": "P-1", "property": "surface energy and band edges", "of": {"face": "(-1 1 1)", "termination": "Ga, with O at 0.12 Å beneath it as cut"}, "method": {"name": "r²SCAN+rVV10 on a slab, with HSE06 for the band edges that are marked so", "program": "dft", "known_error": "In our tests on ten faces, ionisation energies were on average 0.4 eV off in HSE06 and 0.8 in r²SCAN, and up to 1.1 and 1.7 too low (MgO), and seven faces' affinities 0.3 and 0.4 eV off on average, and up to 0.9 and 1.2; the surface energy is untested."}, "notes": ["The cut parts groups that share a corner in the crystal, and leaves the bridging O on only one of them. Such a face may bond again in a way that wasn't found, and lie much lower.", "The band edges are the crystal's own, and leave out the face's states in the gap.", "The cut breaks 5.0 Ga–O (1.84 to 1.85 Å) bonds per nm², besides 2.5 H···O (1.78 Å) hydrogen bonds, for the two new faces together.", "The slab is bare and stoichiometric. A learned potential (PET-OMat) chose its cut and starting positions, from which r²SCAN+rVV10 relaxed it, with its middle held. A reconstruction may have been missed.", "The remaining notes are on the crystal's structure and ground state.", "The gap in r²SCAN+rVV10 is typically 20 to 30% too narrow, by our tests."], "caution": "Some of these results are doubtful; see the notes after them.", "values": {"surface_energy_J_per_m2": 0.85, "ionisation_energy_eV": 7.99, "electron_affinity_eV": 3.59, "ionisation_energy_hse06_eV": 8.83, "electron_affinity_hse06_eV": 3.16, "gap_at_face_eV": 3.63, "filled_surface_states_above_valence_top_eV": 0.77, "tensile_surface_stress_averaged_over_directions_N_per_m": -0.4, "outer_atoms_move_out_from_slab_middle_A": {"Ga": -1.14}}, "structure": {"cell": {"a": 7.129, "b": 7.523, "c": 7.448, "alpha": 114.32, "beta": 99.63, "gamma": 108.61}, "sites": [["N", "2i", 0.122, 0.034, 0.261], ["H", "2i", 0.0212, 0.0855, 0.332], ["H", "2i", 0.0686, 0.8733, 0.2157], ["H", "2i", 0.1674, 0.2352, 0.1291], ["H", "2i", 0.2188, 0.0057, 0.0057], ["H", "2i", 0.2758, 0.1198, 0.3693], ["Ga", "2i", 0.418, 0.1861, 0.7612], ["Ge", "2i", 0.2149, 0.5302, 0.8151], ["Ge", "2i", 0.2515, 0.6795, 0.469], ["C", "2i", 0.1127, 0.0632, 0.0759], ["O", "2i", 0.0532, 0.5237, 0.2184], ["O", "2i", 0.2124, 0.9031, 0.6218], ["O", "2i", 0.2574, 0.3288, 0.846], ["O", "2i", 0.2433, 0.5102, 0.577], ["O", "2i", 0.3742, 0.7823, 0.0332], ["O", "2i", 0.4939, 0.76, 0.4368]], "relaxed_in": "r²SCAN+rVV10", "starting_structure": "a calculated one from the Materials Project", "slab": {"atoms": 160, "thickness_A": 20.1, "surface_cell": {"a": 8.56, "b": 9.41, "gamma": 88.8}}}, "ground_state": {"method": "r²SCAN+rVV10", "program": "dft", "energy_above_hull_meV_per_atom": 56, "magnetic_order": "none"}, "notes_on_the_results": {"notes": ["Relaxing forms new H–O bonds of 1.02 Å.", "It moves Ga atoms by up to 1.4 Å, so the values are of a face that has rearranged, and may no longer end as it was cut."]}, "run_times": {"this_property": ["The learned potential PET-OMat, first guess at the structure, which DFT may not use (32 atoms): 16 s on 4 vCPUs (AMD EPYC).", "The learned potential PET-OMat, screening and relaxations of candidate slabs, 4 runs: from 6.8 min (at most 128 atoms, 1 face) to 28 min (at most 128 atoms, 14 faces) on 16 vCPUs (AMD EPYC), summing to 53 min.", "r²SCAN+rVV10 relaxation in a fixed cell, 6 runs (cell with vacuum): from 28 s (96 atoms, 4 k-points, 10 steps) to 95 s (192 atoms, 4 k-points, 10 steps) on 16 vCPUs (AMD EPYC), summing to 7.6 min.", "r²SCAN+rVV10 single point, 11 runs: from 5 s (32 atoms, 54 k-points) to 2.2 min (192 atoms, 6 k-points, cell with vacuum) on 16 vCPUs, summing to 5.7 min.", "r²SCAN+rVV10 single point with band energies, 4 runs: from 4 s (32 atoms, 3×3×3 k-mesh, bands at 1 k-point) to 4.8 min (192 atoms, 6 k-points, bands at 17 k-points, cell with vacuum) on 16 vCPUs, summing to 9.8 min.", "HSE06 single point with band energies (32 atoms, 3×3×3 k-mesh, bands at 1 k-point): 12 s on 16 vCPUs (AMD EPYC).", "HSE06 single point, 2 runs (cell with vacuum): 75 s (96 atoms, 4 k-points) and 3.0 min (128 atoms, 2 k-points) on 16 vCPUs.", "Together these used 22 vCPU-hours.", "These runs were for 3 cuts of its faces together."]}}